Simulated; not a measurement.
{"formula": "C6H8AuN3", "space_group": "C2/m", "property": "electric field gradients and quadrupole couplings", "method": {"name": "r²SCAN+rVV10", "program": "dft", "known_error": "These runs use's own PAW data, which differ from the ground state's."}, "notes": ["The gradients are for atoms at rest. Vzz is the tensor's principal value of largest size. A coupling is the size of eQVzz/h, for the isotope's tabulated quadrupole moment Q (Stone, IAEA, INDC(NDS)-0833, 2021). A site's number counts its element's sites in the structure's order.", "Spin–orbit coupling is left out, which can move the gradients at and beside Au. In our tests it moved some heavy elements' by next to nothing, and Bi's in Bi₂Se₃ by over half.", "Our tests had no ²H, and no ¹⁴N in a molecule. Where water or a CH₃, NH₃ or NH₄ group turns, a measured coupling is an average, and can be far smaller.", "The remaining notes are on the crystal's structure and ground state.", "With spin–orbit coupling a gap in r²SCAN+rVV10 is usually too narrow, so it needn't be nearer the real one than the gap without."], "caution": "The crystal's structure or ground state is in some doubt; see the notes after the results.", "values": {"sites": {"Au1": {"Vzz_1e21_V_per_m2": -84.4, "asymmetry": 0.34, "Vzz_axis": "towards a neighbouring C", "isotope": "197Au", "quadrupole_coupling_size_MHz": 1117, "highest_NQR_line_MHz": 569}, "Au2": {"Vzz_1e21_V_per_m2": -91.6, "asymmetry": 0.32, "Vzz_axis": "along a (towards a neighbouring C)", "isotope": "197Au", "quadrupole_coupling_size_MHz": 1212, "highest_NQR_line_MHz": 616}, "C1": {"Vzz_1e21_V_per_m2": -5.68, "asymmetry": 0.04}, "C2": {"Vzz_1e21_V_per_m2": -2.42, "asymmetry": 0.38}, "C3": {"Vzz_1e21_V_per_m2": -2.4, "asymmetry": 0.4}, "C4": {"Vzz_1e21_V_per_m2": 3.55, "asymmetry": 0.13}, "C5": {"Vzz_1e21_V_per_m2": -3.46, "asymmetry": 0.37}, "C6": {"Vzz_1e21_V_per_m2": 3.72, "asymmetry": 0.01}, "N1": {"Vzz_1e21_V_per_m2": -8.82, "asymmetry": 0.07, "isotope": "14N", "quadrupole_coupling_size_MHz": 4.36, "highest_NQR_line_MHz": 3.34}, "N2": {"Vzz_1e21_V_per_m2": -4.73, "asymmetry": 0.16, "isotope": "14N", "quadrupole_coupling_size_MHz": 2.34, "highest_NQR_line_MHz": 1.84}, "N3": {"Vzz_1e21_V_per_m2": -4.72, "asymmetry": 0.16, "isotope": "14N", "quadrupole_coupling_size_MHz": 2.33, "highest_NQR_line_MHz": 1.84}, "H1": {"Vzz_1e21_V_per_m2": 2.78, "asymmetry": 0.09, "isotope": "2H", "quadrupole_coupling_size_MHz": 0.192, "highest_NQR_line_MHz": 0.148}, "H2": {"Vzz_1e21_V_per_m2": 2.77, "asymmetry": 0.1, "isotope": "2H", "quadrupole_coupling_size_MHz": 0.191, "highest_NQR_line_MHz": 0.148}, "H3": {"Vzz_1e21_V_per_m2": 2.67, "asymmetry": 0.1, "isotope": "2H", "quadrupole_coupling_size_MHz": 0.184, "highest_NQR_line_MHz": 0.143}, "H4": {"Vzz_1e21_V_per_m2": 2.66, "asymmetry": 0.1, "isotope": "2H", "quadrupole_coupling_size_MHz": 0.184, "highest_NQR_line_MHz": 0.143}, "H5": {"Vzz_1e21_V_per_m2": 2.52, "asymmetry": 0.09, "isotope": "2H", "quadrupole_coupling_size_MHz": 0.174, "highest_NQR_line_MHz": 0.134}, "H6": {"Vzz_1e21_V_per_m2": 2.69, "asymmetry": 0.1, "isotope": "2H", "quadrupole_coupling_size_MHz": 0.186, "highest_NQR_line_MHz": 0.144}}}, "structure": {"cell": {"a": 15.543, "b": 6.16, "c": 7.901, "beta": 107.56}, "sites": [["Au", "2a", 0, 0, 0], ["Au", "2b", 0, 0.5, 0], ["C", "4i", 0.0576, 0, 0.2609], ["C", "4i", 0.2192, 0, 0.9197], ["C", "4i", 0.2478, 0, 0.0998], ["C", "4i", 0.2965, 0, 0.6834], ["C", "4i", 0.371, 0, 0.0069], ["C", "4i", 0.3993, 0, 0.3326], ["N", "4i", 0.0948, 0, 0.4127], ["N", "4i", 0.2956, 0, 0.866], ["N", "4i", 0.3408, 0, 0.1504], ["H", "4i", 0.1522, 0, 0.8262], ["H", "4i", 0.2102, 0, 0.1944], ["H", "4i", 0.3665, 0, 0.684], ["H", "4i", 0.4687, 0, 0.3282], ["H", "8j", 0.1117, 0.3538, 0.5984], ["H", "8j", 0.238, 0.3566, 0.3851]], "relaxed_in": "r²SCAN+rVV10", "starting_structure": "a measured one from the Crystallography Open Database"}, "ground_state": {"method": "r²SCAN+rVV10", "program": "dft", "energy_above_hull_meV_per_atom": 231, "magnetic_order": "none"}, "notes_on_the_results": {"notes": ["By Löwdin's projections in the DFT code, Au1's d orbitals hold 9.51 electrons, and dxy + dx²−y² − (dxz + dyz)/2 − dz² is +0.37, with z along the axis of Vzz; Au2's d orbitals hold 9.53 electrons, and dxy + dx²−y² − (dxz + dyz)/2 − dz² is +0.36, with z along the axis of Vzz. These counts move charge from anions to cations, so they compare only between sites with like neighbours, and to about 0.03 electron. A positive imbalance makes Vzz more positive, but uneven p orbitals, which aren't counted, often outweigh it.", "The gradient at Au1 and Au2 is less sure than the known error says. Those of linear gold(I) were 11 to 38% too small, and those of square-planar gold(III) up to 1.9 mm/s off, most of all where the measured one is near zero.", "The remaining notes are on the crystal's structure and ground state.", "In our tests on crystals of molecules, so narrow a gap in r²SCAN+rVV10 was typically 25 to 40% narrower than HSE06's."]}, "run_times": {"this_property": ["r²SCAN+rVV10 single point with electric field gradients (36 atoms, 96 k-points): 65 s on 4 vCPUs (Intel Xeon).", "r²SCAN+rVV10 single point (36 atoms, 96 k-points): 18 s on 16 vCPUs (AMD EPYC).", "Together these used 9.1 vCPU-minutes."]}}